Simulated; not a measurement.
{"formula": "Sc2Se3", "space_group": "C2/c", "property": "elastic stiffness", "method": {"name": "r²SCAN, from the stresses under strains of about 1% with the atoms relaxed, at 0 K", "program": "dft", "known_error": "In our tests of r²SCAN on semiconductors and insulators without moments, the bulk modulus was typically 6% from the measured one (167 crystals), and the shear modulus 4%, mostly too high (57)."}, "notes": ["The constants are the independent ones, in Voigt's notation, with x along a and y in the plane of a and b.", "The first three moduli are a polycrystal's, as Hill's means of Reuss's and Voigt's bounds, and they give the sound speeds and the Debye temperature. The hydrostatic bulk modulus is a single crystal's, in the limit of zero pressure. The minimum conductivity is Cahill's estimate of what vibrations alone would carry in the same solid fully disordered, at high temperature, and isn't the crystal's.", "An elastically stable crystal can still have unstable vibrations."], "caution": "The crystal's structure or ground state is in some doubt; see the notes after the results.", "structure": {"cell": {"a": 6.744, "b": 11.489, "c": 6.634, "beta": 109.78}, "sites": [["Sc", "4e", 0, 0.2464, 0.25], ["Sc", "4e", 0, 0.5876, 0.25], ["Se", "4c", 0.25, 0.25, 0], ["Se", "8f", 0.2371, 0.4135, 0.5006]], "relaxed_in": "r²SCAN", "starting_structure": "a calculated one from the Alexandria database"}, "values": {"bulk_modulus_GPa": 54.8, "shear_modulus_GPa": 37.3, "young_modulus_GPa": 91.2, "poisson_ratio": 0.22, "elastically_stable": true, "elastic_constants_GPa": {"C11": 83.3, "C12": 27.6, "C13": 29.0, "C22": 111, "C23": 39.4, "C33": 114, "C44": 47.6, "C55": 40.2, "C66": 33.0, "C15": -4.7, "C25": 11.4, "C35": 0.5, "C46": 6.4}, "density_g_per_cm3": 4.49, "hydrostatic_bulk_modulus_GPa": 53.9, "bulk_modulus_bounds_GPa": [53.9, 55.7], "shear_modulus_bounds_GPa": [36.3, 38.4], "universal_anisotropy_index": 0.32, "bulk_over_shear_modulus": 1.47, "young_moduli_along_x_y_z_GPa": [71.6, 89.9, 95.4], "linear_compressibilities_along_x_y_z_per_TPa": [8.58, 5.21, 4.78], "longitudinal_sound_speed_km_per_s": 4.83, "transverse_sound_speed_km_per_s": 2.88, "mean_sound_speed_km_per_s": 3.19, "debye_temperature_K": 329, "minimum_lattice_thermal_conductivity_W_per_m_K": 0.7}, "measured": ["Measured on Sc2Se3 (Sc2S3 type, orthorhombic, Fddd): density 4.55 g/cm³ (298 K)."], "ground_state": {"method": "r²SCAN", "program": "dft", "energy_above_hull_meV_per_atom": 35, "magnetic_order": "none"}, "notes_on_the_results": {"notes": ["The remaining notes are on the crystal's structure and ground state.", "The crystal lies 35 meV per atom above another structure of this formula, one from the Materials Project in space group Fddd.", "At its size, the gap in r²SCAN is typically 20 to 40% too narrow, by our tests, and can be under half the real one."]}, "run_times": {"this_property": ["r²SCAN relaxation in a fixed cell for the elastic constants, 9 runs (10 atoms, 240 k-points): from 11 s (1 step) to 34 s (4 steps) on 16 vCPUs (AMD EPYC), summing to 3.7 min."]}}